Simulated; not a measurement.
{"material": "PbTiO₃/LaScO₃ on NdScO₃(001)", "family": "junctions of perovskite oxides", "design": {"substrate": "NdScO3", "face": "001", "first": "PbTiO3", "second": "LaScO3"}, "junction": "PbTiO₃/LaScO₃ on NdScO₃(001)", "structure": "perovskite", "substrate": "NdScO₃", "face": "(001)", "method": {"program": "dft", "version": "0.2.0 for most permittivities and relaxations of superlattices", "settings": "PAW at 520 eV. Each layer is relaxed in r²SCAN as a strained bulk crystal. Its band edges are those of a dielectric-dependent hybrid, which is PBE0 with its share of exact exchange set once to the inverse of the layer's electronic permittivity in r²SCAN. r²SCAN adds the shifts from a finer k-mesh and from spin–orbit coupling. The potentials at the atoms of an r²SCAN superlattice line up the two layers, whose middles are held while the interfaces relax, and the barriers are the mean of its two interfaces'."}, "check_against_measurements": {"summary": "The barrier for holes was compared with five measured junctions (Schafranek et al., 2011; Treske et al., 2015; Baniecki et al., 2017; Kim et al., 2019; Hoffmann et al., 2026), which are too few for a verdict. Two of the five are photoemission values that their authors think 0.3 and 0.4 eV too small, and two more junctions were left out since laboratories disagree. Its mean error was 0.58 eV in a value, more than the measured values' mean size of 0.34 eV, and 0.43 eV in a change between two junctions, which beats predicting no change (0.73 eV) only through one of the five. Two barriers calculated as 1.1 eV were measured as 0.16 and 0.30 eV, and one calculated as −0.54 eV as 0.15 eV. HSE06, which hadn't been chosen beforehand, did better on the same five, with 0.37 eV in a value and 0.16 eV in a change. The barrier for electrons did worse than predicting no change, with a mean error of 1.2 eV on six junctions, whose values were derived from valence offsets and gaps, or from tunnelling fits that their authors call underestimates (Kim et al., 2017 and 2019; Cho et al., 2021). Alloys and the gaps are unchecked.", "properties": {"barrier for holes": {"bar": "missed, with too few cases, an error in a change of 0.43 eV, against a bar of 0.35 and 0.73 for predicting no change, and an error in a value of 0.58 eV, against a bar of 0.17", "least_change_taken_as_resolved": "0.75 eV"}}, "failed": {"barrier for electrons": "an error in a change of 0.83 eV, against a bar of 0.13 and 0.27 for predicting no change"}}, "warnings": "An alloy is one small ordered cell, the interfaces are undoped, and the atoms don't vibrate. Whether a layer could be grown, or would relax its strain, separate or take another structure, is untested. Each bulk layer keeps a centre of inversion, so a ferroelectric is calculated unpolarised. The superlattice's free planes can polarise. In five junctions with a titanate, barring their moves in the plane changed the r²SCAN line-up by up to 0.05 eV. Relaxed in the DFT code's r²SCAN, eleven alloys' lattice constants lay from 0.1% below to 0.8% above the interpolated ones, so an alloy's strains can be out by that much. Two B cations in equal amounts are in rock-salt order, whose gap may be far from a random alloy's. The layers share an AO plane at one interface and a BO₂ plane at the other, and the barriers are the mean of the two. Those planes leave no charge even where the cations' valences differ, so any electron gas is left out.", "definitions": "The barrier for electrons is the second layer's conduction edge less the first's, and that for holes is the first's valence edge less the second's. Of the four methods, the last is the result, and the only one that the check against measurements speaks of. The substrate only sets the lattice in the plane. Strain is positive under tension, against a lattice that in an alloy is interpolated linearly between calculated ones.", "barriers_from_the_first_layer_into_the_second_eV": {"r²SCAN": {"electrons": 2.216, "holes": 0.527}, "HSE06": {"electrons": 2.426, "holes": 0.833}, "dielectric-dependent hybrid": {"electrons": 2.678, "holes": 1.153}, "that hybrid with spin–orbit coupling": {"electrons": 2.72, "holes": 1.137}}, "calculated_alignment": "straddling (type I)", "layers": [{"material": "PbTiO₃", "is_an_ordered_model_of_an_alloy": false, "strains_along_the_cell_vectors_in_the_plane_percent": [2.14, 2.14], "principal_strains_in_the_plane_percent": [2.14, 2.14], "strain_along_the_growth_percent": -1.74, "mean_bonds_A": {"Ti–O": 1.989}, "mean_B_O_B_angles_degrees": {"in the plane": 172.8, "across the plane": 170.5}, "electronic_permittivity_r2scan": 7.63, "share_of_exact_exchange": 0.131, "orbitals_of_the_edges_r2scan": {"valence": {"O 2p": 0.742, "Pb 6s": 0.257}, "conduction": {"Ti 3d": 0.994}}, "gap_eV": {"r²SCAN": 1.719, "HSE06": 2.54, "dielectric-dependent hybrid": 2.354, "that hybrid with spin–orbit coupling": 2.327}, "structure_before_relaxing_A": {"symbols": ["O", "O", "O", "O", "O", "O", "O", "O", "O", "O", "O", "O", "Ti", "Ti", "Ti", "Ti", "Pb", "Pb", "Pb", "Pb"], "cell": [[5.683, 0.0, 0.0], [0.0, 5.683, 0.0], [0.0, 0.0, 7.769717]], "positions": [[1.278675, 1.562825, -0.194235], [4.120175, 1.278675, 0.194235], [1.562825, 4.404325, -0.194235], [4.404325, 4.120175, 0.194235], [0.284161, 0.0, 1.942429], [2.557339, 2.8415, 1.942429], [1.278675, 1.562825, 4.079094], [4.120175, 1.278675, 3.690624], [1.562825, 4.404325, 4.079094], [4.404325, 4.120175, 3.690624], [-0.284161, 0.0, 5.827288], [3.125661, 2.8415, 5.827288], [0.0, 0.0, 0.0], [2.8415, 2.8415, 0.0], [0.0, 0.0, 3.884859], [2.8415, 2.8415, 3.884859], [2.8415, 0.0, 1.942429], [0.0, 2.8415, 1.942429], [2.8415, 0.0, 5.827288], [0.0, 2.8415, 5.827288]]}, "structure_after_relaxing_A": {"symbols": ["O", "O", "O", "O", "O", "O", "O", "O", "O", "O", "O", "O", "Ti", "Ti", "Ti", "Ti", "Pb", "Pb", "Pb", "Pb"], "cell": [[5.683, 0.0, 0.0], [0.0, 5.683, 0.0], [0.0, 0.0, 7.732173]], "positions": [[1.4203, 1.421208, 7.605908], [4.2618, 1.420292, 0.126265], [1.4212, 4.262708, 7.605908], [4.2627, 4.261792, 0.126265], [0.159781, -8.6e-05, 1.933043], [2.681719, 2.841414, 1.933043], [1.4203, 1.421208, 3.992351], [4.2618, 1.420292, 3.739822], [1.4212, 4.262708, 3.992351], [4.2627, 4.261792, 3.739822], [5.523219, 8.6e-05, 5.79913], [3.001281, 2.841586, 5.79913], [-0.0, 0.0, 0.0], [2.8415, 2.8415, 0.0], [-0.0, 0.0, 3.866086], [2.8415, 2.8415, 3.866086], [2.873132, 0.000164, 1.933043], [-0.031632, 2.841664, 1.933043], [2.809868, -0.000164, 5.79913], [0.031632, 2.841336, 5.79913]]}}, {"material": "LaScO₃", "is_an_ordered_model_of_an_alloy": false, "strains_along_the_cell_vectors_in_the_plane_percent": [-0.87, -0.87], "principal_strains_in_the_plane_percent": [-0.87, -0.87], "strain_along_the_growth_percent": 0.62, "mean_bonds_A": {"Sc–O": 2.096}, "mean_B_O_B_angles_degrees": {"in the plane": 149.0, "across the plane": 148.7}, "electronic_permittivity_r2scan": 4.64, "share_of_exact_exchange": 0.215, "orbitals_of_the_edges_r2scan": {"valence": {"O 2p": 0.96, "La 5p": 0.011, "La 5d": 0.019, "La 4f": 0.006}, "conduction": {"O 2p": 0.024, "Sc 3d": 0.631, "La 5d": 0.103, "La 4f": 0.242}}, "gap_eV": {"r²SCAN": 4.462, "HSE06": 5.799, "dielectric-dependent hybrid": 6.185, "that hybrid with spin–orbit coupling": 6.184}, "structure_before_relaxing_A": {"symbols": ["O", "O", "O", "O", "O", "O", "O", "O", "O", "O", "O", "O", "Sc", "Sc", "Sc", "Sc", "La", "La", "La", "La"], "cell": [[5.683, 0.0, 0.0], [0.0, 5.683, 0.0], [0.0, 0.0, 8.149721]], "positions": [[1.278675, 1.562825, -0.20376], [4.120175, 1.278675, 0.20376], [1.562825, 4.404325, -0.20376], [4.404325, 4.120175, 0.20376], [0.284126, 0.0, 2.03743], [2.557374, 2.8415, 2.03743], [1.278675, 1.562825, 4.278621], [4.120175, 1.278675, 3.8711], [1.562825, 4.404325, 4.278621], [4.404325, 4.120175, 3.8711], [-0.284126, 0.0, 6.112291], [3.125626, 2.8415, 6.112291], [0.0, 0.0, 0.0], [2.8415, 2.8415, 0.0], [0.0, 0.0, 4.074861], [2.8415, 2.8415, 4.074861], [2.8415, 0.0, 2.03743], [0.0, 2.8415, 2.03743], [2.8415, 0.0, 6.112291], [0.0, 2.8415, 6.112291]]}, "structure_after_relaxing_A": {"symbols": ["O", "O", "O", "O", "O", "O", "O", "O", "O", "O", "O", "O", "Sc", "Sc", "Sc", "Sc", "La", "La", "La", "La"], "cell": [[5.683, 0.0, 0.0], [0.0, 5.683, 0.0], [0.0, 0.0, 8.156985]], "positions": [[1.167808, 1.678705, 7.732001], [4.009308, 1.162795, 0.424984], [1.673692, 4.520205, 7.732001], [4.515192, 4.004295, 0.424984], [0.547895, 0.162276, 2.039246], [2.293605, 3.003776, 2.039246], [1.167808, 1.678705, 4.503476], [4.009308, 1.162795, 3.653509], [1.673692, 4.520205, 4.503476], [4.515192, 4.004295, 3.653509], [5.135105, -0.162276, 6.117739], [3.389395, 2.679224, 6.117739], [0.0, 0.0, -0.0], [2.8415, 2.8415, -0.0], [0.0, -0.0, 4.078493], [2.8415, 2.8415, 4.078493], [2.89912, -0.222141, 2.039246], [-0.05762, 2.619359, 2.039246], [2.78388, 0.222141, 6.117739], [0.05762, 3.063641, 6.117739]]}}], "superlattice": {"thicknesses_A": {"LaScO₃": 22.4, "PbTiO₃": 25.1}, "atoms_held": [1, 3, 6, 8, 11, 14, 17, 20, 23, 26, 29, 31, 34, 36, 39, 42, 45, 48, 51, 53, 56, 59, 63, 66, 70, 73, 76, 79, 82, 85, 89, 92, 95, 98, 102, 105, 108, 111, 115, 118], "structure_before_relaxing_A": {"symbols": ["O", "O", "O", "O", "O", "O", "O", "O", "O", "O", "O", "O", "O", "O", "O", "O", "O", "O", "O", "O", "O", "O", "O", "O", "O", "O", "O", "O", "O", "O", "O", "O", "O", "Sc", "Sc", "Sc", "Sc", "Sc", "Sc", "Sc", "Sc", "Sc", "Sc", "Sc", "La", "La", "La", "La", "La", "La", "La", "La", "La", "La", "La", "O", "O", "O", "O", "O", "O", "O", "O", "O", "O", "O", "O", "O", "O", "O", "O", "O", "O", "O", "O", "O", "O", "O", "O", "O", "O", "O", "O", "O", "O", "O", "O", "O", "O", "O", "O", "O", "O", "O", "Ti", "Ti", "Ti", "Ti", "Ti", "Ti", "Ti", "Ti", "Ti", "Ti", "Ti", "Ti", "Ti", "Pb", "Pb", "Pb", "Pb", "Pb", "Pb", "Pb", "Pb", "Pb", "Pb", "Pb", "Pb", "Pb"], "cell": [[5.683, 0.0, 0.0], [0.0, 5.683, 0.0], [0.0, 0.0, 47.561271]], "positions": [[1.167808, 1.678705, 47.136287], [1.167808, 1.678705, 7.732001], [1.167808, 1.678705, 15.888986], [4.009308, 1.162795, 8.581969], [4.009308, 1.162795, 16.738954], [1.673692, 4.520205, 47.136287], [1.673692, 4.520205, 7.732001], [1.673692, 4.520205, 15.888986], [4.515192, 4.004295, 8.581969], [4.515192, 4.004295, 16.738954], [0.547895, 0.162276, 2.039246], [0.547895, 0.162276, 10.196231], [0.547895, 0.162276, 18.353216], [2.293605, 3.003776, 2.039246], [2.293605, 3.003776, 10.196231], [2.293605, 3.003776, 18.353216], [1.167808, 1.678705, 4.503476], [1.167808, 1.678705, 12.660461], [1.167808, 1.678705, 20.817446], [4.009308, 1.162795, 3.653509], [4.009308, 1.162795, 11.810494], [4.009308, 1.162795, 19.967479], [1.673692, 4.520205, 4.503476], [1.673692, 4.520205, 12.660461], [1.673692, 4.520205, 20.817446], [4.515192, 4.004295, 3.653509], [4.515192, 4.004295, 11.810494], [4.515192, 4.004295, 19.967479], [5.135105, 5.520724, 6.117739], [5.135105, 5.520724, 14.274724], [3.389395, 2.679224, 6.117739], [3.389395, 2.679224, 14.274724], [3.389395, 2.679224, 22.431709], [0.0, 0.0, -0.0], [0.0, 0.0, 8.156985], [0.0, 0.0, 16.31397], [2.8415, 2.8415, 8.156985], [2.8415, 2.8415, 16.31397], [0.0, 0.0, 4.078493], [0.0, 0.0, 12.235478], [0.0, 0.0, 20.392463], [2.8415, 2.8415, 4.078493], [2.8415, 2.8415, 12.235478], [2.8415, 2.8415, 20.392463], [2.89912, 5.460859, 2.039246], [2.89912, 5.460859, 10.196231], [2.89912, 5.460859, 18.353216], [5.62538, 2.619359, 2.039246], [5.62538, 2.619359, 10.196231], [5.62538, 2.619359, 18.353216], [2.78388, 0.222141, 6.117739], [2.78388, 0.222141, 14.274724], [0.05762, 3.063641, 6.117739], [0.05762, 3.063641, 14.274724], [0.05762, 3.063641, 22.431709], [1.4203, 1.421208, 24.238487], [1.4203, 1.421208, 31.97066], [1.4203, 1.421208, 39.702833], [4.2618, 1.420292, 24.491017], [4.2618, 1.420292, 32.22319], [4.2618, 1.420292, 39.955363], [4.2618, 1.420292, 0.126265], [1.4212, 4.262708, 24.238487], [1.4212, 4.262708, 31.97066], [1.4212, 4.262708, 39.702833], [4.2627, 4.261792, 24.491017], [4.2627, 4.261792, 32.22319], [4.2627, 4.261792, 39.955363], [4.2627, 4.261792, 0.126265], [0.159781, 5.682914, 26.297795], [0.159781, 5.682914, 34.029968], [0.159781, 5.682914, 41.762141], [2.681719, 2.841414, 26.297795], [2.681719, 2.841414, 34.029968], [2.681719, 2.841414, 41.762141], [1.4203, 1.421208, 28.357103], [1.4203, 1.421208, 36.089276], [1.4203, 1.421208, 43.821449], [4.2618, 1.420292, 28.104574], [4.2618, 1.420292, 35.836747], [4.2618, 1.420292, 43.56892], [1.4212, 4.262708, 28.357103], [1.4212, 4.262708, 36.089276], [1.4212, 4.262708, 43.821449], [4.2627, 4.261792, 28.104574], [4.2627, 4.261792, 35.836747], [4.2627, 4.261792, 43.56892], [5.523219, 8.6e-05, 22.431709], [5.523219, 8.6e-05, 30.163882], [5.523219, 8.6e-05, 37.896055], [5.523219, 8.6e-05, 45.628228], [3.001281, 2.841586, 30.163882], [3.001281, 2.841586, 37.896055], [3.001281, 2.841586, 45.628228], [0.0, 0.0, 24.364752], [0.0, 0.0, 32.096925], [0.0, 0.0, 39.829098], [2.8415, 2.8415, 24.364752], [2.8415, 2.8415, 32.096925], [2.8415, 2.8415, 39.829098], [2.8415, 2.8415, 0.0], [0.0, 0.0, 28.230838], [0.0, 0.0, 35.963011], [0.0, 0.0, 43.695184], [2.8415, 2.8415, 28.230838], [2.8415, 2.8415, 35.963011], [2.8415, 2.8415, 43.695184], [2.873132, 0.000164, 26.297795], [2.873132, 0.000164, 34.029968], [2.873132, 0.000164, 41.762141], [5.651368, 2.841664, 26.297795], [5.651368, 2.841664, 34.029968], [5.651368, 2.841664, 41.762141], [2.809868, 5.682836, 22.431709], [2.809868, 5.682836, 30.163882], [2.809868, 5.682836, 37.896055], [2.809868, 5.682836, 45.628228], [0.031632, 2.841336, 30.163882], [0.031632, 2.841336, 37.896055], [0.031632, 2.841336, 45.628228]]}, "structure_after_relaxing_A": {"symbols": ["O", "O", "O", "O", "O", "O", "O", "O", "O", "O", "O", "O", "O", "O", "O", "O", "O", "O", "O", "O", "O", "O", "O", "O", "O", "O", "O", "O", "O", "O", "O", "O", "O", "Sc", "Sc", "Sc", "Sc", "Sc", "Sc", "Sc", "Sc", "Sc", "Sc", "Sc", "La", "La", "La", "La", "La", "La", "La", "La", "La", "La", "La", "O", "O", "O", "O", "O", "O", "O", "O", "O", "O", "O", "O", "O", "O", "O", "O", "O", "O", "O", "O", "O", "O", "O", "O", "O", "O", "O", "O", "O", "O", "O", "O", "O", "O", "O", "O", "O", "O", "O", "Ti", "Ti", "Ti", "Ti", "Ti", "Ti", "Ti", "Ti", "Ti", "Ti", "Ti", "Ti", "Ti", "Pb", "Pb", "Pb", "Pb", "Pb", "Pb", "Pb", "Pb", "Pb", "Pb", "Pb", "Pb", "Pb"], "cell": [[5.683, 0.0, 0.0], [0.0, 5.683, 0.0], [0.0, 0.0, 47.561271]], "positions": [[1.305646, 1.643674, 47.505295], [1.167808, 1.678705, 7.732001], [1.162735, 1.675769, 15.87456], [4.009308, 1.162795, 8.581969], [3.996072, 1.154697, 16.723176], [1.655755, 4.403362, 47.518489], [1.673692, 4.520205, 7.732001], [1.669415, 4.520077, 15.892523], [4.515192, 4.004295, 8.581969], [4.506262, 4.004777, 16.746186], [0.471024, 0.137599, 2.092561], [0.547895, 0.162276, 10.196231], [0.516942, 0.170142, 18.333785], [2.375166, 2.932183, 2.048262], [2.293605, 3.003776, 10.196231], [2.307225, 2.96811, 18.334006], [1.149161, 1.69545, 4.495905], [1.167808, 1.678705, 12.660461], [1.041021, 1.768715, 20.729181], [3.983436, 1.145403, 3.694825], [4.009308, 1.162795, 11.810494], [3.99144, 1.159388, 19.959336], [1.687557, 4.533606, 4.471709], [1.673692, 4.520205, 12.660461], [1.681672, 4.535748, 20.594875], [4.526153, 3.983964, 3.694869], [4.515192, 4.004295, 11.810494], [4.52106, 3.969895, 20.064966], [5.133679, 5.517412, 6.132228], [5.135105, 5.520724, 14.274724], [3.383475, 2.678442, 6.126882], [3.389395, 2.679224, 14.274724], [3.205399, 2.916633, 22.452039], [0.003883, -0.087175, 0.079541], [0.0, 0.0, 8.156985], [-0.0136, 0.003349, 16.305342], [2.8415, 2.8415, 8.156985], [2.839705, 2.833401, 16.306608], [-0.022709, 0.003369, 4.103431], [0.0, 0.0, 12.235478], [-0.005641, -0.008593, 20.349698], [2.854124, 2.83883, 4.105629], [2.8415, 2.8415, 12.235478], [2.786891, 2.797275, 20.360995], [2.85215, 5.479143, 2.04989], [2.89912, 5.460859, 10.196231], [2.870368, 5.443746, 18.344882], [5.633555, 2.642449, 2.052603], [5.62538, 2.619359, 10.196231], [5.613505, 2.622976, 18.371323], [2.781109, 0.220044, 6.120337], [2.78388, 0.222141, 14.274724], [0.053673, 3.062946, 6.125493], [0.05762, 3.063641, 14.274724], [-0.065932, 2.97156, 22.420899], [1.448984, 1.513865, 24.121636], [1.4203, 1.421208, 31.97066], [1.425487, 1.512528, 39.714315], [4.380832, 1.494529, 24.407687], [4.2618, 1.420292, 32.22319], [4.261844, 1.484177, 39.929421], [4.083398, 1.355956, 0.457547], [1.491534, 4.259703, 24.169098], [1.4212, 4.262708, 31.97066], [1.425782, 4.354706, 39.717434], [4.361086, 4.279852, 24.516125], [4.2627, 4.261792, 32.22319], [4.270706, 4.32425, 39.926503], [4.338635, 4.096402, 0.493005], [0.248511, 5.723612, 26.290702], [0.159781, 5.682914, 34.029968], [0.153396, 5.814864, 41.765329], [2.864531, 2.823865, 26.281055], [2.681719, 2.841414, 34.029968], [2.706673, 2.971859, 41.773941], [1.521853, 1.423224, 28.324278], [1.4203, 1.421208, 36.089276], [1.431917, 1.538325, 43.815101], [4.351425, 1.437397, 28.156751], [4.2618, 1.420292, 35.836747], [4.282153, 1.512486, 43.583718], [1.532003, 4.283712, 28.289551], [1.4212, 4.262708, 36.089276], [1.442133, 4.367102, 43.828221], [4.356617, 4.274386, 28.128324], [4.2627, 4.261792, 35.836747], [4.259109, 4.337022, 43.602333], [5.504746, -0.137509, 22.455588], [5.65733, -0.007675, 30.156684], [5.523219, 8.6e-05, 37.896055], [5.517127, 0.158884, 45.587345], [3.051264, 2.85816, 30.163658], [3.001281, 2.841586, 37.896055], [3.051433, 2.93666, 45.684727], [-0.172632, 0.039426, 24.334577], [0.0, 0.0, 32.096925], [-0.019818, -0.150262, 39.829695], [2.724279, 2.853171, 24.307317], [2.8415, 2.8415, 32.096925], [2.862201, 2.692279, 39.832621], [2.786652, 2.764681, 0.102536], [-0.159251, 0.018022, 28.20913], [0.0, 0.0, 35.963011], [-0.030352, -0.171233, 43.713371], [2.693783, 2.841382, 28.22461], [2.8415, 2.8415, 35.963011], [2.874074, 2.6776, 43.724329], [2.597399, -0.005724, 26.330057], [2.873132, 0.000164, 34.029968], [2.796411, -0.290155, 41.763579], [5.405291, 2.872628, 26.296135], [5.651368, 2.841664, 34.029968], [5.716322, 2.551345, 41.756983], [2.689515, 5.677917, 22.324047], [2.622167, 5.679856, 30.186788], [2.809868, 5.682836, 37.896055], [2.779178, 5.406722, 45.625429], [-0.160963, 2.85365, 30.175427], [0.031632, 2.841336, 37.896055], [0.021308, 2.575298, 45.596413]]}}, "run_times": ["r²SCAN relaxation of a strained layer in the DFT code, 4 runs (20 atoms): 29 to 68 s each on 16 vCPUs (AMD EPYC, Intel Xeon).", "r²SCAN bands and permittivity of a strained layer in the DFT code, 2 runs (20 atoms): 89 to 96 s each on 16 vCPUs (AMD EPYC).", "r²SCAN, HSE06, dielectric-dependent hybrid and spin–orbit levels of a strained layer in the DFT code, 2 runs (20 atoms): 179 to 284 s each on 16 vCPUs (AMD EPYC, Intel Xeon).", "r²SCAN relaxation of the superlattice (120 atoms): 560 s on 16 vCPUs (Intel Xeon)."]}